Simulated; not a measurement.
{"formula": "Cs5RbI6", "space_group": "C2/m", "property": "band gap under pressure", "method": {"name": "r²SCAN+rVV10, from cells of slightly less and more volume with the shape and atoms relaxed, at 0 K", "program": "dft", "known_error": "In our tests of r²SCAN on nine mostly stiff crystals without moments, the gap's dE/d ln V was on average 1.0 eV from the measured one and its dE/dP 7 meV per GPa, though a soft crystal's error per GPa can be many times that."}, "notes": ["The slopes leave out spin–orbit coupling, which can change them.", "The remaining notes are on the crystal's structure and ground state.", "The gap of a halide in r²SCAN+rVV10 is typically 25 to 35% too narrow, by our tests.", "With spin–orbit coupling a gap in r²SCAN+rVV10 is usually too narrow, so it needn't be nearer the real one than the gap without."], "structure": {"cell": {"a": 9.328, "b": 16.151, "c": 9.323, "beta": 109.5}, "sites": [["Cs", "2a", 0, 0, 0], ["Cs", "4g", 0, 0.3302, 0], ["Cs", "4h", 0, 0.1657, 0.5], ["Rb", "2d", 0, 0.5, 0.5], ["I", "4i", 0.2586, 0, 0.7472], ["I", "8j", 0.2431, 0.3377, 0.7437]], "relaxed_in": "r²SCAN+rVV10", "starting_structure": "a calculated one from the Alexandria database"}, "values": {"gap_slope_with_pressure_meV_per_GPa": 198, "gap_slope_with_log_volume_eV": -2.24, "least_direct_gap_slope_with_log_volume_eV": -2.24, "hydrostatic_bulk_modulus_GPa": 11.3}, "ground_state": {"method": "r²SCAN+rVV10", "program": "dft", "energy_above_hull_meV_per_atom": 36, "band_gap_eV": 4.43, "band_gap_with_spin_orbit_eV": 4.12, "magnetic_order": "none"}, "notes_on_the_results": {"notes": ["With 2% less and more volume (steps of 0.02 in ln V), and the shape and atoms relaxed, the pressure changes by +0.24 and −0.22 GPa, which is a bulk modulus of 11.3 GPa. Each 1% of volume changes a by 0.33%, b by 0.34% and c by 0.33%, and the angles too.", "The r²SCAN+rVV10 gap changes by +45 meV when squeezed and by −45 meV when stretched, so dE/d ln V is −2.24 eV and dE/dP is 198.2 meV per GPa.", "The gap stays direct, so the least direct gap has nearly the same slope."]}, "run_times": {"this_property": ["r²SCAN+rVV10 relaxation in a fixed cell, 7 runs (12 atoms, 4×4×4 k-mesh): from 6 s (1 step) to 12 s (3 steps) on 16 vCPUs (AMD EPYC), summing to 59 s.", "r²SCAN+rVV10 single point with band energies, 3 runs (12 atoms, 20 k-points): from 6 s (bands at 30 k-points) to 10 s (bands at 46 k-points) on 16 vCPUs (AMD EPYC), summing to 23 s.", "Together these used 22 vCPU-minutes."]}}